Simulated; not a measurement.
{"step": "Ni(CO)4* → Ni(CO)3* + CO*", "covered_by": "Cl*, 4 in the cell, or 3.8 a nm²", "face": "δ-Ni₂Si(100)", "about": "Part of a network of reactions for the thermal atomic layer deposition of Ni2Si on itself. The slab was cut from the crystal at rev-vdW-DF2's lattice (a = 5.016, b = 3.715, c = 7.040 Å), and is 6.9 Å thick, with its lowest 44% of atoms held and Ni outermost. In rev-vdW-DF2 it had the lowest surface energy, by only 1 to 3%, of 57 endings of 9 low-index faces that aren't polar, each in its smallest cell, at chemical potentials midway between those of the film's equilibria with its two neighbouring solids. In rev-vdW-DF2's tests of this slab with Cl, CO and an adatom, a finer k-mesh than the energies' moved an energy of adsorption by up to 0.007 eV (0.5%), a wider cell (where the site was the same) by 0.009 eV (0.7%), and more held layers by 0.07 eV (5.0%), where the percentages are of those energies' mean size. The film is taken to be this form of the crystal, though it may grow in another, or be amorphous.", "method": "Plane-wave PAW DFT in our DFT code. rev-vdW-DF2 made the structures and vibrations, from starts that learned potentials proposed, and r²SCAN+rVV10, optB88-vdW and RPBE are single points on those structures. optB88-vdW is close kin to rev-vdW-DF2, so their agreement shows little. RPBE has no dispersion, so it binds large fragments too weakly, to the slab and to each other. A star marks what is adsorbed. Energies are electronic, with no zero-point energy unless they say so. PET-MAD ran with D3 dispersion. The slab is Ni48Si24, with its lowest 32 atoms held, in a cell of 1.05 nm² by 25 Å, with a dipole correction. Its k-mesh is 2×2 shifted for structures and 3×3 for energies, which are extrapolated from a Gaussian smearing of 0.2 eV. Each energy had a search for lower electronic states. rev-vdW-DF2's also tested for a magnet, and the other methods have spin only where it found one. In a bond or a structure the slab's atoms are marked (s) and the layer's (l), and z is from the slab's highest atom under the layer alone. Atoms count as bonded within 1.22 times the sum of their covalent radii plus 0.1 Å, and hollows of different stacking aren't told apart. Wavenumbers are with the slab held still, so by the reduced mass the stretch of a bond to one of its atoms is too low, by up to about half where that atom is much the lighter. The layer is held still too, so the stretch of a heavy atom's bond to one of its light atoms can be several times too low. The layer's copies are spectators, and whatever the equation names is added to them. Every structure has that same count, which stay whole on the slab but are arranged anew, and its energy is taken against the layer alone, as its own search arranged it, which needn't be the lowest way. What is added can squeeze the spectators into the rest of a small cell, which can cost more than on a wide face at this coverage. Only a metal atom that is added, bare or in a complex, may bond to spectators, and not if one of its ligands is their like. Any other bond to one counts as another species, and so as another step. Whether such a layer would form, or last at a process's temperature, isn't tested here. Each reactant and product is at its lowest found, in a cell of its own with the whole layer. But Ni(CO)4* was sought by landing the free molecule, so a lower form may lie behind a barrier. A path may pass through such a form, and the values still count from the given one.", "the_layer_alone_in_rev-vdW-DF2": {"copies_by_their_bonds": {"Cl to 2 Ni": 4}}, "search": "The learned potential PET-MAD began 18 scans and 40 guesses with the bonds half made, tried tops in 96 further arrangements of the spectators, and refined the lowest. DFT tried 4 of its lowest paths, and a lower one may exist. Moves between sites, of the spectators too, are taken to be faster than the step.", "known_errors": ["Against 15 barriers of small molecules on Ru, Rh, Ir and NiAl, derived from measurements (three are those of functionals that match molecular beams, one of them RPBE), the mean absolute error was 0.41 eV (46% of the mean size) in rev-vdW-DF2, 0.50 (55%) in r²SCAN+rVV10, 0.35 (39%) in optB88-vdW and 0.16 (18%) in RPBE. On average rev-vdW-DF2 put the 7 from the gas 0.56 eV (77%) too low, the 5 splittings on the surface 0.29 eV (31%) too low and the 3 recombinations 0.28 eV (22%) too high. In rev-vdW-DF2, 29 differences between them of over 0.2 eV (0.87 on average) were 58% off, and 86% had the right sign. So rev-vdW-DF2 missed our pass mark (0.2 eV and 25%, with differences under 50% off and 85% right in sign). RPBE met it. Trends between faces are barely tested. No measured case had a halogen, a precursor or a large ligand, or was on Mo or a silicide.", "In all 26 whole reactions that were checked against tabulated enthalpies (of metal halides, carbonyls and RuO₄), all four methods put the way from the gaseous precursor to the film too far uphill, by a mean 1.6 to 1.9 eV a molecule (47% to 57% of the mean size). Their spread doesn't show this error, and how it's shared among the steps is unknown.", "That check is of clean faces. Among spectators only two values were checked, water's binding among O on Ru and CO's barrier to burning among O on Rh (with 0.44 of a layer, against the measured 0.5), and the mean absolute error was 0.18 eV (20% of the mean size) in rev-vdW-DF2, 0.33 (37%) in r²SCAN+rVV10, 0.18 (21%) in optB88-vdW and 0.27 (30%) in RPBE. These are too few for a pass.", "A lower arrangement may exist. A fragment that is no step's reactant has seldom had such a start.", "Of 161 random states and tops on covered faces, a search twice as long from another seed found one lower by over 0.1 eV for 29 (18%), by 1.12 eV at most, and only a higher one for 25. It found one for 1 of the 2 that had none.", "In 14 random cases with no spin in the narrower cells, VASP's r²SCAN+rVV10 gave the saddles' heights over their two ends within 0.008 eV of this program's on average (1.0% of their mean size), and 0.04 eV at worst."], "outcome": "On the lowest proposed path DFT found no saddle, and its start relaxed straight to the products. The top is no stationary point: DFT relaxed it with its reacting coordinates held where PET-MAD's path was highest, and with springs on any other bond within the adsorbate that was about to part.", "entrance": "PET-MAD pressed the molecule through the layer onto the slab and lifted it off in several ways, and DFT relaxed only the highest point of the lowest one or two, with the height of its centre held and springs that keep its bonds from stretching far, which can raise it. A point whose layer then moved by over 0.8 Å is passed over, so the easiest way in may be lower. It lay 3.7 Å from the slab, and at -0.27 eV against the free molecule in rev-vdW-DF2. So no clear barrier over the gas was seen, but the potential may hide one further in. The layer moved by up to 0.3 Å in that relaxation, so a point further in may lie higher.", "in_rev-vdW-DF2": {"apart": {"Ni(CO)4*": "Ni to 2 Ni; C to 1 Ni (×2)"}, "along_the_path": {"top": {"eV_against_the_top_on_the_structures_mesh": 0.0, "parting_Ni1–C8_Å": 2.09, "bonded": "Ni to 2 Ni and 1 Si; C to 1 Ni (×2)"}, "after": {"eV_against_the_top_on_the_structures_mesh": -0.01, "parting_Ni1–C8_Å": 2.72, "bonded": "Ni to 2 Ni and 1 Si; C to 1 Ni (×2)"}}, "at_the_top": {"bonds_to_the_slab_Å": {"Ni1–Si(s)": [2.46], "Ni1–Ni(s)": [2.47, 2.64], "C6–Ni(s)": [1.77], "C8–Ni(s)": [1.81]}, "own_bonds_Å": {"Ni1–C2": 1.8, "C2–O3": 1.15, "Ni1–C4": 1.83, "C4–O5": 1.14, "C6–O7": 1.15, "Ni1–C8": 2.09, "C8–O9": 1.16}, "bader_charge_e": -0.26, "bader_charges_e": {"Ni1": 0.4, "C2": 0.96, "O3": -1.09, "C4": 0.97, "O5": -1.09, "C6": 0.92, "O7": -1.09, "C8": 0.85, "O9": -1.07}, "work_function_eV": {"the_layer_alone": 5.83, "with_it": 5.68}, "wavenumbers_cm-1": "41 45 51 60 63 72 83 106 115 136 174 272 314 336 350 390 399 410 416 426 442 448 467 1918 1997 2024 2056", "to_the_nearest_spectators_Å": ["O7–Cl(l) 3.37", "O9–Cl(l) 3.38", "O5–Cl(l) 3.54"], "structure_Å": "Ni1 0.00 0.00 1.59; C2 1.16 0.99 2.55; O3 1.85 1.65 3.19; C4 -0.96 -1.25 2.52; O5 -1.56 -1.99 3.15; C6 1.81 -1.91 1.72; O7 2.04 -2.29 2.78; C8 -1.60 1.33 1.75; O9 -2.14 1.67 2.72; Si(s) 0.93 0.78 -0.54; Ni(s) -1.33 1.31 -0.04; Ni(s) 1.57 -1.44 0.03; Cl(l) 3.02 -5.24 1.47; Cl(l) -5.16 2.52 1.47; Cl(l) -2.10 -5.16 1.66"}}, "notes": ["On the clean face's lowest proposed path DFT found no saddle, as it only falls towards the products, so there is no top to compare.", "Where a top lies below the reactants or the products, the barrier is only the rise to the higher of those."], "doubts": ["Some of these results are doubtful; see the notes after them."], "notes_on_the_results": {"doubts": ["On PET-MAD 26 of 56 starts of Ni(CO)4* broke up, so it may split where it reaches the slab, as most of those starts put it in a ready hole in the layer. Its state is only the lowest that stayed whole.", "In rev-vdW-DF2 2 of 5 starts of Ni(CO)4* on the clean face didn't stay as they were. The lowest of those became Ni(CO)3* + CO*, 1.31 eV below the given state, which may be short-lived.", "On PET-MAD 45 of 112 starts of Ni(CO)4* on the clean face broke up, so it may split as it lands. Its state is only the lowest that stayed whole."]}, "run_times": ["a search for a fragment's layers with the learned potential PET-MAD (86 atoms): 2,637 s on 16 vCPUs (AMD EPYC).", "anneals by molecular dynamics, and relaxations with a learned potential, and not DFT (76 atoms): 94 s on one shared H100.", "relaxations with a learned potential, and not DFT (76 atoms): 1 s on one shared H100.", "rev-vdW-DF2 relaxation of a slab in our DFT code, 5 runs (76 atoms): 39 to 86 s each on 16 vCPUs (AMD EPYC, Intel Xeon).", "rev-vdW-DF2 single point on a slab in our DFT code, with a search for lower electronic states, 4 runs (76 to 85 atoms): 23 to 317 s each on 16 vCPUs (AMD EPYC).", "a search for a fragment's poses with the learned potential PET-MAD (81 atoms): 2,002 s on 16 vCPUs (AMD EPYC).", "a search for a step's saddles with the learned potential PET-MAD, 2 runs (81 to 85 atoms): 2,700 to 3,191 s each on 16 vCPUs (Intel Xeon).", "a search for a fragment's poses among spectators with the learned potential PET-MAD (85 atoms): 1,253 s on 16 vCPUs (AMD EPYC).", "rev-vdW-DF2 search for a saddle and its ends in our DFT code, with the learned potential PET-MAD choosing the steps (85 atoms): 1,252 s on 16 vCPUs (AMD EPYC).", "r²SCAN+rVV10 single point on a slab in our DFT code, with a search for lower electronic states, 2 runs (76 to 85 atoms): 148 to 302 s each on 16 vCPUs (AMD EPYC, Intel Xeon).", "optB88-vdW single point on a slab in our DFT code, with a search for lower electronic states, 2 runs (76 to 85 atoms): 50 to 61 s each on 16 vCPUs (AMD EPYC).", "RPBE single point on a slab in our DFT code, with a search for lower electronic states, 2 runs (76 to 85 atoms): 53 to 60 s each on 16 vCPUs (AMD EPYC, Intel Xeon).", "rev-vdW-DF2 force constants of an adsorbate by finite differences in our DFT code, 2 runs (85 atoms): 381 to 973 s each on 16 vCPUs (AMD EPYC, Intel Xeon)."]}